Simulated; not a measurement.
{"formula": "MgZr2Pd3", "space_group": "P-3m1", "property": "orbital make-up of the electronic states", "method": {"name": "r²SCAN, with Löwdin's projections of the states", "program": "our DFT code", "known_error": "In our tests on 61 crystals, our DFT code and VASP agreed within 0.05 eV on a centre and 1 point on a share nine times in ten, but another choice of orbitals often changes a share by 10 to 60% of itself, and typically moves a centre by 0.1 eV, or by 0.3 for an early metal's d and 0.7 for a metal's p."}, "notes": ["Our DFT code projects the states on free atoms' orbitals, made orthogonal by Löwdin's method, and our own script averages over energy, so counts and shares are approximate.", "A shell's centre is the mean energy of the middle 80% of its filled states, over all its element's atoms, and its marks are the means around their 10% and 90% points. Its count includes its share of the bonds, so a formally empty shell has one too.", "Energies are from the Fermi level, and states are counted down to −12 eV, or −17 for Zr 4d. A shell may have gaps between its marks, so its centre is a mean and needn't be a level. Weight in a distant band can pull a mark far out, and the centre too.", "Densities of states are of both spins, and are converged to about 5%, except beside narrow peaks and in dips. Those at the Fermi level are averaged over about 0.1 eV, so beside a steep edge they take in its tail.", "The rest of the states lies in shells that aren't named, such as most elements' outer s, or in no orbital, as between the atoms. Most metals' empty p shells aren't projected on, so their neighbours' counts and shares take in part of that weight."], "caution": "The crystal's structure or ground state is in some doubt; see the notes after the results.", "structure": {"cell": {"a": 4.628, "c": 11.505}, "sites": [["Mg", "2d", "1/3", "2/3", 0.162], ["Zr", "1a", 0, 0, 0], ["Zr", "1b", 0, 0, 0.5], ["Zr", "2d", "1/3", "2/3", 0.6751], ["Pd", "2c", 0, 0, 0.2488], ["Pd", "2d", "1/3", "2/3", 0.4059], ["Pd", "2d", "1/3", "2/3", 0.9203]], "relaxed_in": "r²SCAN", "starting_structure": "a calculated one from the Alexandria database"}, "values": {"filled_shells": {"Zr 4d": {"electrons_per_atom": 3.0, "centre_eV": -2.56, "lower_mark_eV": -4.9, "upper_mark_eV": -0.2}, "Pd 4d": {"electrons_per_atom": 9.3, "centre_eV": -3.74, "lower_mark_eV": -4.8, "upper_mark_eV": -2.4}}, "states_at_the_fermi_level_per_eV_per_atom": 0.74, "mean_states_per_eV_per_atom_in_ranges_from_the_fermi_level": {"−1.5 to 0 eV": 0.55, "−0.3 to 0 eV": 0.69, "0 to 0.3 eV": 0.85, "0 to 1.5 eV": 0.75}, "shares_at_the_fermi_level_percent": {"Zr 4d": 58, "Pd 4d": 18, "the rest": 24}, "states_at_the_fermi_level_per_eV_per_atom_of_its_element": {"Zr 4d": 1.3, "Pd 4d": 0.26}}, "ground_state": {"method": "r²SCAN", "program": "our DFT code", "energy_above_hull_meV_per_atom": 42, "magnetic_order": "none"}, "notes_on_the_results": {"notes": ["Within 1.5 eV of the Fermi level the density of states, per eV and atom and averaged over about 0.1 eV, is highest (0.95) at +0.40 eV. Within 1.5 eV of the Fermi level it is lowest (0.31) at −1.40 eV.", "The remaining notes are on the crystal's structure and ground state.", "Started from a learned potential's guess instead, DFT relaxes the crystal into another form, with space group P-3m1 and 17.96 Å³ per atom, which is 5 meV per atom lower."]}, "run_times": {"this_property": ["Our DFT code, r²SCAN single point with density of states (12 atoms, 243 k-points, 1,536-point k-mesh for the density of states): 23 s on 16 vCPUs (AMD EPYC)."]}}